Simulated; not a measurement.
{"formula": "Ag3MnSe4", "space_group": "I-42m", "property": "magnetic moments under pressure", "method": {"name": "r²SCAN+rVV10, from cells of slightly less and more volume with the shape and atoms relaxed, at 0 K", "program": "dft", "known_error": "In our tests of r²SCAN on three strongly magnetic metals, the net moment's fall with pressure was within 12% of the measured one in two of them, but three times too small in YFe₂, and in 29 crystals whose d ln m/d ln V was 1 or more, another meta-GGA found no magnetic order in half, and typically differed by a factor of two in the rest."}, "notes": ["The remaining notes are on the crystal's structure and ground state.", "Without a U, r²SCAN+rVV10 can turn an insulating sulfide or selenide with moments into a metal, as r²SCAN did GaV₄S₈ in our tests, though most such metals had no gap in HSE06 either.", "r²SCAN+rVV10 can give a metal moments that are too large, or that the real one lacks, and can choose the wrong order."], "caution": "Some of these results are doubtful; see the notes after them.", "values": {"log_moment_slope_with_log_volume": 1.13, "hydrostatic_bulk_modulus_GPa": 54.9}, "structure": {"cell": {"a": 5.905, "c": 11.324}, "sites": [["Ag", "2a", 0, 0, 0], ["Ag", "4d", 0, 0.5, 0.25], ["Mn", "2b", 0, 0, 0.5], ["Se", "8i", 0.2314, 0.2314, 0.384]], "relaxed_in": "r²SCAN+rVV10", "starting_structure": "a calculated one from the Alexandria database"}, "ground_state": {"method": "r²SCAN+rVV10", "program": "dft", "energy_above_hull_meV_per_atom": 158, "magnetic_order": "ferromagnetic"}, "notes_on_the_results": {"notes": ["With 2% less and more volume (steps of 0.02 in ln V), and the shape and atoms relaxed, in the same magnetic order, the pressure changes by +1.13 and −1.07 GPa, which is a bulk modulus of 54.9 GPa. Each 1% of volume changes a by 0.07% and c by 0.85%.", "The integral of the spin density's size, which is 0.65 μB per atom, changes by −2.30% when squeezed and by +2.23% when stretched, so d ln m/d ln V is 1.13. The net moment changes by −0.007 and +0.009 μB per formula unit.", "Its elastic constants didn't settle whether the structure is mechanically stable, and these results are for it with its symmetry kept."]}, "run_times": {"this_property": ["r²SCAN+rVV10 relaxation in a fixed cell, 8 runs (8 atoms, 432 k-points, spin-polarised): from 28 s (1 step) to 2.0 min (5 steps) on 16 vCPUs, summing to 6.5 min."]}}